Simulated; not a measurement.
{"material": "β-Al₁.₂₅In₀.₅Ga₀.₂₅O₃/β-In₀.₂₅Ga₁.₇₅O₃ on β-Ga₂O₃(001)", "family": "junctions of β-Ga₂O₃'s alloys", "design": {"substrate": "beta-Ga2O3", "face": "001", "first": "beta-Al1.25In0.5Ga0.25O3", "second": "beta-In0.25Ga1.75O3"}, "junction": "β-Al₁.₂₅In₀.₅Ga₀.₂₅O₃/β-In₀.₂₅Ga₁.₇₅O₃ on β-Ga₂O₃(001)", "structure": "β-gallia", "substrate": "β-Ga₂O₃", "face": "(001)", "method": {"program": "dft", "version": "0.2.0 for most permittivities and relaxations of superlattices", "settings": "PAW at 520 eV. Each layer is relaxed in r²SCAN as a strained bulk crystal. Its band edges are those of a dielectric-dependent hybrid, which is PBE0 with its share of exact exchange set once to the inverse of the layer's electronic permittivity in r²SCAN. r²SCAN adds the shifts from a finer k-mesh and from spin–orbit coupling. The potentials at the atoms of an r²SCAN superlattice line up the two layers, whose middles are held while the interfaces relax, and the barriers are the mean of its two interfaces'."}, "check_against_measurements": {"summary": "The barrier for electrons was compared with 10 measured junctions of β-(Al,Ga)₂O₃ on β-Ga₂O₃ (Bhuiyan et al., 2020, 2021 and 2023; Wakabayashi et al., 2018), each a valence offset from photoemission plus measured gaps, with up to 52% Al, which was rounded to eighths. Its mean error was 0.07 eV in a value and 0.12 eV in a change between two junctions, but nine of the ten come from one laboratory and are uncertain by 0.15 to 0.2 eV, and four are on (100), which isn't offered here since its calculated value depends by up to 0.2 eV on where the alloy's cell is cut. The barrier for holes, on which the type of alignment rests, failed its check, and the face's effect, alloys with In or more Al, other substrates and the gaps are unchecked.", "properties": {"barrier for electrons": {"bar": "met", "least_change_taken_as_resolved": "0.2 eV"}}, "failed": {"barrier for holes": "an error in a change of 0.133 eV, against a bar of 0.06 and 0.125 for predicting no change"}}, "warnings": "An alloy is one small ordered cell, the interfaces are undoped, and the atoms don't vibrate. Whether a layer could be grown, or would relax its strain, separate or take another structure, is untested.", "definitions": "The barrier for electrons is the second layer's conduction edge less the first's, and that for holes is the first's valence edge less the second's. Of the four methods, the last is the result, and the only one that the check against measurements speaks of. The substrate only sets the lattice in the plane. Strain is positive under tension, against a lattice that in an alloy is interpolated linearly between calculated ones.", "barriers_from_the_first_layer_into_the_second_eV": {"r²SCAN": {"electrons": -0.515, "holes": 0.118}, "HSE06": {"electrons": -0.429, "holes": 0.089}, "dielectric-dependent hybrid": {"electrons": -0.562, "holes": -0.172}, "that hybrid with spin–orbit coupling": {"electrons": -0.562, "holes": -0.173}}, "calculated_alignment": "straddling (type I)", "layers": [{"material": "β-Al₁.₂₅In₀.₅Ga₀.₂₅O₃", "is_an_ordered_model_of_an_alloy": true, "strains_along_the_cell_vectors_in_the_plane_percent": [-0.69, -0.43], "principal_strains_in_the_plane_percent": [-0.69, -0.43], "strain_along_the_growth_percent": 0.92, "mean_bonds_A": {"In–O": 2.135, "Al–O": 1.969, "Al–O in tetrahedra": 1.781, "Ga–O in tetrahedra": 1.822}, "electronic_permittivity_r2scan": 3.32, "share_of_exact_exchange": 0.301, "orbitals_of_the_edges_r2scan": {"valence": {"O 2p": 0.969, "Al 3p": 0.018}, "conduction": {"O 2s": 0.272, "O 2p": 0.116, "In 5s": 0.272, "In 5p": 0.021, "Al 3s": 0.169, "Al 3p": 0.009, "Ga 4s": 0.139}}, "gap_eV": {"r²SCAN": 3.283, "HSE06": 4.355, "dielectric-dependent hybrid": 5.596, "that hybrid with spin–orbit coupling": 5.597}, "structure_before_relaxing_A": {"symbols": ["O", "O", "O", "O", "O", "O", "O", "O", "O", "O", "O", "O", "In", "Al", "In", "Al", "Al", "Al", "Al", "Ga"], "cell": [[12.254, 0.0, 0.0], [0.0, 3.039, 0.0], [-1.306911, 0.0, 5.666721]], "positions": [[1.87815, 0.0, 0.623339], [8.00515, 1.5195, 0.623339], [5.742108, 0.0, 1.456347], [11.869108, 1.5195, 1.456347], [9.562938, 0.0, 2.476357], [3.435938, 1.5195, 2.476357], [1.384151, 0.0, 3.190364], [7.511151, 1.5195, 3.190364], [5.204981, 0.0, 4.210374], [-0.922019, 1.5195, 4.210374], [9.068939, 0.0, 5.043382], [2.941939, 1.5195, 5.043382], [7.67727, 0.0, 1.77935], [1.55027, 1.5195, 1.77935], [3.269819, 0.0, 3.887371], [9.396819, 1.5195, 3.887371], [10.883223, 0.0, 1.161678], [4.756223, 1.5195, 1.161678], [0.063865, 0.0, 4.505043], [6.190865, 1.5195, 4.505043]]}, "structure_after_relaxing_A": {"symbols": ["O", "O", "O", "O", "O", "O", "O", "O", "O", "O", "O", "O", "In", "Al", "In", "Al", "Al", "Al", "Al", "Ga"], "cell": [[12.254, 0.0, 0.0], [0.0, 3.039, 0.0], [-1.25733, 0.0, 5.699802]], "positions": [[1.678451, -0.0, 0.550338], [8.138955, 1.5195, 0.585813], [5.563626, 0.0, 1.431339], [11.833098, 1.5195, 1.427798], [9.790646, -0.0, 2.593938], [3.294132, 1.5195, 2.249157], [1.210639, -0.0, 3.105833], [7.735974, 1.5195, 3.429571], [5.360716, 0.0, 4.21446], [-0.826198, 1.5195, 4.266295], [9.326272, -0.0, 5.14044], [2.916772, 1.5195, 5.178685], [7.698885, -0.0, 1.913306], [1.407946, 1.5195, 1.674383], [3.253232, 0.0, 3.8092], [9.605943, 1.5195, 4.008226], [10.952068, -0.0, 1.193914], [4.674655, 1.5195, 1.132131], [0.041026, -0.0, 4.501493], [6.309859, 1.5195, 4.591696]]}}, {"material": "β-In₀.₂₅Ga₁.₇₅O₃", "is_an_ordered_model_of_an_alloy": true, "strains_along_the_cell_vectors_in_the_plane_percent": [-1.46, -1.52], "principal_strains_in_the_plane_percent": [-1.52, -1.46], "strain_along_the_growth_percent": 1.17, "mean_bonds_A": {"In–O": 2.132, "Ga–O": 1.998, "Ga–O in tetrahedra": 1.841}, "electronic_permittivity_r2scan": 3.8, "share_of_exact_exchange": 0.263, "orbitals_of_the_edges_r2scan": {"valence": {"O 2p": 0.981, "Ga 4p": 0.006, "Ga 3d": 0.006}, "conduction": {"O 2s": 0.312, "O 2p": 0.015, "In 5s": 0.109, "Ga 4s": 0.548, "Ga 4p": 0.015}}, "gap_eV": {"r²SCAN": 2.886, "HSE06": 4.015, "dielectric-dependent hybrid": 4.862, "that hybrid with spin–orbit coupling": 4.863}, "structure_before_relaxing_A": {"symbols": ["O", "O", "O", "O", "O", "O", "O", "O", "O", "O", "O", "O", "In", "Ga", "Ga", "Ga", "Ga", "Ga", "Ga", "Ga"], "cell": [[12.254, 0.0, 0.0], [0.0, 3.039, 0.0], [-1.362959, 0.0, 5.754953]], "positions": [[1.871985, 0.0, 0.633045], [7.998985, 1.5195, 0.633045], [5.727704, 0.0, 1.479023], [11.854704, 1.5195, 1.479023], [9.538445, 0.0, 2.514914], [3.411445, 1.5195, 2.514914], [1.352596, 0.0, 3.240038], [7.479596, 1.5195, 3.240038], [5.163338, 0.0, 4.27593], [-0.963662, 1.5195, 4.27593], [9.019057, 0.0, 5.121908], [2.892057, 1.5195, 5.121908], [7.659671, 0.0, 1.807055], [1.532671, 1.5195, 1.807055], [3.23137, 0.0, 3.947898], [9.35837, 1.5195, 3.947898], [10.871733, 0.0, 1.179765], [4.744733, 1.5195, 1.179765], [0.019308, 0.0, 4.575187], [6.146308, 1.5195, 4.575187]]}, "structure_after_relaxing_A": {"symbols": ["O", "O", "O", "O", "O", "O", "O", "O", "O", "O", "O", "O", "In", "Ga", "Ga", "Ga", "Ga", "Ga", "Ga", "Ga"], "cell": [[12.254, 0.0, 0.0], [0.0, 3.039, 0.0], [-1.348804, 0.0, 5.770142]], "positions": [[1.914232, -0.0, 0.655582], [8.081377, 1.5195, 0.494551], [5.555045, -0.0, 1.369079], [11.887179, 1.5195, 1.488186], [9.664921, 0.0, 2.616802], [3.373183, 1.5195, 2.511165], [1.341312, -0.0, 3.234414], [7.525289, 1.5195, 3.375339], [5.130381, -0.0, 4.235739], [-0.883006, 1.5195, 4.35643], [9.134903, -0.0, 5.192233], [2.839735, 1.5195, 5.059643], [7.617232, -0.0, 1.838399], [1.504669, 1.5195, 1.83345], [3.221014, 0.0, 3.899001], [9.467728, 1.5195, 4.037418], [10.899657, -0.0, 1.215373], [4.568241, 1.5195, 1.082777], [0.099043, -0.0, 4.63752], [6.109826, 1.5195, 4.568321]]}}], "superlattice": {"thicknesses_A": {"β-Al₁.₂₅In₀.₅Ga₀.₂₅O₃": 14.2, "β-In₀.₂₅Ga₁.₇₅O₃": 14.4}, "atoms_held": [1, 4, 7, 10, 13, 16, 19, 21, 23, 25, 26, 28, 31, 34, 37, 39, 41, 44, 46, 48, 51, 53, 54, 56, 58, 60, 63, 66, 69, 72, 75, 78, 80, 82, 85, 88, 91, 93, 95, 98], "structure_before_relaxing_A": {"symbols": ["O", "O", "O", "O", "O", "O", "O", "O", "O", "O", "O", "O", "O", "O", "O", "O", "O", "O", "O", "O", "O", "O", "O", "O", "O", "O", "O", "O", "O", "O", "In", "In", "In", "Al", "Al", "Al", "In", "In", "Al", "Al", "Al", "Al", "Al", "Al", "Al", "Al", "Al", "Al", "Ga", "Ga", "O", "O", "O", "O", "O", "O", "O", "O", "O", "O", "O", "O", "O", "O", "O", "O", "O", "O", "O", "O", "O", "O", "O", "O", "O", "O", "O", "O", "O", "O", "In", "In", "Ga", "Ga", "Ga", "Ga", "Ga", "Ga", "Ga", "Ga", "Ga", "Ga", "Ga", "Ga", "Ga", "Ga", "Ga", "Ga", "Ga", "Ga"], "cell": [[12.254, 0.0, 0.0], [0.0, 3.039, 0.0], [5.738665, 0.0, 28.67486]], "positions": [[1.678451, 0.0, 0.550338], [12.675121, 0.0, 6.25014], [11.417791, 0.0, 11.949942], [8.138955, 1.5195, 0.585813], [6.881625, 1.5195, 6.285615], [5.624295, 1.5195, 11.985417], [5.563626, 0.0, 1.431339], [4.306296, 0.0, 7.131141], [3.048966, 0.0, 12.830943], [11.833098, 1.5195, 1.427798], [10.575768, 1.5195, 7.1276], [9.318438, 1.5195, 12.827402], [9.790646, 0.0, 2.593938], [8.533316, 0.0, 8.29374], [7.275986, 0.0, 13.993542], [3.294132, 1.5195, 2.249157], [2.036802, 1.5195, 7.948959], [13.033472, 1.5195, 13.648761], [1.210639, 0.0, 3.105833], [12.207309, 0.0, 8.805635], [7.735974, 1.5195, 3.429571], [6.478644, 1.5195, 9.129373], [5.360716, 0.0, 4.21446], [4.103386, 0.0, 9.914262], [11.427802, 1.5195, 4.266295], [10.170472, 1.5195, 9.966097], [9.326272, 0.0, 5.14044], [8.068942, 0.0, 10.840242], [2.916772, 1.5195, 5.178685], [13.913442, 1.5195, 10.878487], [7.698885, 0.0, 1.913306], [6.441555, 0.0, 7.613108], [5.184225, 0.0, 13.31291], [1.407946, 1.5195, 1.674383], [12.404616, 1.5195, 7.374185], [11.147286, 1.5195, 13.073987], [3.253232, 0.0, 3.8092], [1.995902, 0.0, 9.509002], [9.605943, 1.5195, 4.008226], [8.348613, 1.5195, 9.708028], [10.952068, 0.0, 1.193914], [9.694738, 0.0, 6.893716], [8.437408, 0.0, 12.593518], [4.674655, 1.5195, 1.132131], [3.417325, 1.5195, 6.831933], [14.413995, 1.5195, 12.531735], [12.295026, 0.0, 4.501493], [11.037696, 0.0, 10.201295], [6.309859, 1.5195, 4.591696], [5.052529, 1.5195, 10.291498], [10.350505, 0.0, 17.790158], [9.001701, 0.0, 23.5603], [4.26365, 1.5195, 17.629127], [15.168846, 1.5195, 23.399269], [13.991318, 0.0, 18.503655], [12.642514, 0.0, 24.273797], [8.069452, 1.5195, 18.622762], [6.720648, 1.5195, 24.392904], [5.847194, 0.0, 19.751378], [16.75239, 0.0, 25.52152], [11.809456, 1.5195, 19.645741], [10.460652, 1.5195, 25.415883], [11.126389, 0.0, 14.598848], [9.777585, 0.0, 20.36899], [8.428781, 0.0, 26.139132], [5.056366, 1.5195, 14.739773], [15.961562, 1.5195, 20.509915], [14.612758, 1.5195, 26.280057], [14.915458, 0.0, 15.600173], [13.566654, 0.0, 21.370315], [12.21785, 0.0, 27.140457], [8.902071, 1.5195, 15.720864], [7.553267, 1.5195, 21.491006], [6.204463, 1.5195, 27.261148], [6.66598, 0.0, 16.556667], [5.317176, 0.0, 22.326809], [16.222372, 0.0, 28.096951], [12.624812, 1.5195, 16.424077], [11.276008, 1.5195, 22.194219], [9.927204, 1.5195, 27.964361], [3.799505, 0.0, 18.972975], [14.704701, 0.0, 24.743117], [9.940942, 1.5195, 18.968026], [8.592138, 1.5195, 24.738168], [13.006091, 0.0, 15.263435], [11.657287, 0.0, 21.033577], [10.308483, 0.0, 26.803719], [6.998805, 1.5195, 15.401852], [5.650001, 1.5195, 21.171994], [16.555197, 1.5195, 26.942136], [7.08193, 0.0, 18.349949], [5.733126, 0.0, 24.120091], [13.004514, 1.5195, 18.217353], [11.65571, 1.5195, 23.987495], [9.88412, 0.0, 16.001954], [8.535316, 0.0, 21.772096], [7.186512, 0.0, 27.542238], [3.640903, 1.5195, 15.932755], [14.546099, 1.5195, 21.702897], [13.197295, 1.5195, 27.473039]]}, "structure_after_relaxing_A": {"symbols": ["O", "O", "O", "O", "O", "O", "O", "O", "O", "O", "O", "O", "O", "O", "O", "O", "O", "O", "O", "O", "O", "O", "O", "O", "O", "O", "O", "O", "O", "O", "In", "In", "In", "Al", "Al", "Al", "In", "In", "Al", "Al", "Al", "Al", "Al", "Al", "Al", "Al", "Al", "Al", "Ga", "Ga", "O", "O", "O", "O", "O", "O", "O", "O", "O", "O", "O", "O", "O", "O", "O", "O", "O", "O", "O", "O", "O", "O", "O", "O", "O", "O", "O", "O", "O", "O", "In", "In", "Ga", "Ga", "Ga", "Ga", "Ga", "Ga", "Ga", "Ga", "Ga", "Ga", "Ga", "Ga", "Ga", "Ga", "Ga", "Ga", "Ga", "Ga"], "cell": [[12.254, 0.0, 0.0], [0.0, 3.039, 0.0], [5.738665, 0.0, 28.67486]], "positions": [[1.743457, 0.0, 0.644188], [12.675121, 0.0, 6.25014], [11.44903, 0.0, 11.964453], [8.027121, 1.5195, 0.494209], [6.881625, 1.5195, 6.285615], [5.628239, 1.5195, 11.980219], [5.520758, -0.0, 1.381327], [4.306296, 0.0, 7.131141], [3.015069, -0.0, 12.799542], [11.85611, 1.5195, 1.425444], [10.575768, 1.5195, 7.1276], [9.348226, 1.5195, 12.879712], [9.771534, -0.0, 2.5754], [8.533316, 0.0, 8.29374], [7.234418, -0.0, 13.959402], [3.312756, 1.5195, 2.246904], [2.036802, 1.5195, 7.948959], [13.061378, 1.5195, 13.76578], [1.222337, 0.0, 3.1269], [12.207309, 0.0, 8.805635], [7.721995, 1.5195, 3.395555], [6.478644, 1.5195, 9.129373], [5.369998, 0.0, 4.214051], [4.103386, 0.0, 9.914262], [11.421956, 1.5195, 4.248505], [10.170472, 1.5195, 9.966097], [9.326272, 0.0, 5.14044], [8.088801, 0.0, 10.852098], [2.916772, 1.5195, 5.178685], [13.882421, 1.5195, 10.884817], [7.673763, 0.0, 1.850779], [6.441555, 0.0, 7.613108], [5.122802, -0.0, 13.29038], [1.4263, 1.5195, 1.740649], [12.404616, 1.5195, 7.374185], [11.203639, 1.5195, 13.107741], [3.284258, 0.0, 3.808176], [1.995902, 0.0, 9.509002], [9.585576, 1.5195, 3.999855], [8.348613, 1.5195, 9.708028], [10.962446, 0.0, 1.218332], [9.694738, 0.0, 6.893716], [8.459824, 0.0, 12.604094], [4.649404, 1.5195, 1.050118], [3.417325, 1.5195, 6.831933], [14.372356, 1.5195, 12.554995], [12.295026, 0.0, 4.501493], [11.046515, 0.0, 10.211067], [6.309859, 1.5195, 4.591696], [5.049622, 1.5195, 10.292869], [10.364101, 0.0, 17.784989], [9.001701, 0.0, 23.5603], [4.23422, 1.5195, 17.623488], [15.168846, 1.5195, 23.399269], [13.991318, 0.0, 18.503655], [12.64636, 0.0, 24.276031], [8.069452, 1.5195, 18.622762], [6.728623, 1.5195, 24.384677], [5.847194, 0.0, 19.751378], [16.74312, -0.0, 25.523271], [11.809456, 1.5195, 19.645741], [10.457455, 1.5195, 25.420266], [11.082937, -0.0, 14.503906], [9.777585, 0.0, 20.36899], [8.437223, -0.0, 26.16138], [5.034291, 1.5195, 14.791602], [15.961562, 1.5195, 20.509915], [14.61814, 1.5195, 26.298331], [14.854735, -0.0, 15.57736], [13.566654, 0.0, 21.370315], [12.216025, 0.0, 27.122018], [8.925642, 1.5195, 15.741159], [7.553267, 1.5195, 21.491006], [6.182674, 1.5195, 27.194274], [6.68482, 0.0, 16.546239], [5.317176, 0.0, 22.326809], [16.251674, 0.0, 28.165887], [12.588308, 1.5195, 16.385605], [11.276008, 1.5195, 22.194219], [9.995721, 1.5195, 28.014015], [3.799505, 0.0, 18.972975], [14.714144, 0.0, 24.745329], [9.940942, 1.5195, 18.968026], [8.596895, 1.5195, 24.737279], [12.933136, -0.0, 15.193032], [11.657287, 0.0, 21.033577], [10.303817, -0.0, 26.819254], [7.037617, 1.5195, 15.389307], [5.650001, 1.5195, 21.171994], [16.532865, 1.5195, 26.979687], [7.085563, 0.0, 18.342107], [5.733126, 0.0, 24.120091], [12.993036, 1.5195, 18.192482], [11.65571, 1.5195, 23.987495], [9.913171, 0.0, 15.983428], [8.535316, 0.0, 21.772096], [7.140017, -0.0, 27.514424], [3.581278, 1.5195, 15.944109], [14.546099, 1.5195, 21.702897], [13.182342, 1.5195, 27.459703]]}}, "run_times": ["r²SCAN relaxation of a strained layer in the DFT code (20 atoms): 49 s on 16 vCPUs (Intel Xeon).", "r²SCAN bands and permittivity of a strained layer in the DFT code (20 atoms): 275 s on 16 vCPUs (Intel Xeon).", "r²SCAN, HSE06, dielectric-dependent hybrid and spin–orbit levels of a strained layer in the DFT code (20 atoms): 227 s on 16 vCPUs (Intel Xeon).", "r²SCAN relaxation of a strained layer in the DFT code (20 atoms): 48 s on 16 vCPUs (AMD EPYC).", "r²SCAN bands and permittivity of a strained layer in the DFT code (20 atoms): 403 s on 16 vCPUs (AMD EPYC).", "r²SCAN, HSE06, dielectric-dependent hybrid and spin–orbit levels of a strained layer in the DFT code (20 atoms): 144 s on 16 vCPUs (Intel Xeon).", "r²SCAN relaxation of the superlattice (100 atoms): 172 s on 16 vCPUs (Intel Xeon)."]}